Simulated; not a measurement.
{"formula": "Hf3TiRh2", "space_group": "P4mm", "property": "plasma frequency and Fermi velocity", "method": {"name": "r²SCAN", "program": "The DFT code and BoltzTraP2 26.3.1", "known_error": "In our tests on 28 metals, its plasma frequencies missed the measured ones by 13% in the median and were mostly too high, most of all in the magnets Fe and FeSn, at 1.7 and 2.6 times the measured."}, "notes": ["BoltzTraP2 interpolated the bands from 1200 irreducible k-points. The sums over the Fermi surface are at 300 K, without spin–orbit coupling. The plasma frequency is Drude's, unscreened. All electrons are taken to have one mean free path λ, which isn't calculated. Correlations that make electrons heavier are left out."], "structure": {"cell": {"a": 3.195, "c": 10.43}, "sites": [["Hf", "1a", 0, 0, 0], ["Hf", "1a", 0, 0, 0.3207], ["Hf", "1b", 0.5, 0.5, 0.5159], ["Ti", "1b", 0.5, 0.5, 0.8227], ["Rh", "1a", 0, 0, 0.6784], ["Rh", "1b", 0.5, 0.5, 0.1582]], "relaxed_in": "r²SCAN", "starting_structure": "a calculated one from the Open Quantum Materials Database"}, "values": {"plasma_frequency_eV": 3.95, "rms_fermi_velocity_1e5_m_per_s": 3.97, "resistivity_times_mean_free_path_1e-16_ohm_m2": 13.7, "lowest_plasma_frequency_eV": 3.38, "highest_plasma_frequency_eV": 4.2, "resistivity_times_mean_free_path_along_best_axis_1e-16_ohm_m2": 12.0, "resistivity_times_mean_free_path_along_worst_axis_1e-16_ohm_m2": 18.9}, "ground_state": {"method": "r²SCAN", "program": "dft", "energy_above_hull_meV_per_atom": 19, "magnetic_order": "none"}, "notes_on_the_results": {"notes": ["The plasma frequency is 4.20 eV in the ab plane and 3.38 along c, with a root mean square of 3.95. On their own k-mesh, these sums have 0.67 states per eV and atom at the Fermi level.", "The resistivity times λ is 12.0 × 10⁻¹⁶ Ω m² in the ab plane and 18.9 along c, with a harmonic mean of 13.7."]}, "run_times": {"this_property": ["r²SCAN single point with band energies, 5 runs (6 atoms, 432 k-points): from 21 s (bands at 84 k-points) to 47 s (bands at 320 k-points) on 4 vCPUs (AMD EPYC), summing to 3.2 min.", "r²SCAN single point with band energies, 2 runs (6 atoms, 432 k-points): 19 s (bands at 462 k-points) and 29 s (bands at 1,200 k-points) on 16 vCPUs (AMD EPYC).", "BoltzTraP2, band interpolation and Boltzmann transport, 4 runs (6 atoms, 6 bands): from 4 s (198 irreducible k-points) to 17 s (1,200 irreducible k-points) on 4 vCPUs (AMD EPYC), summing to 30 s.", "Together these used 28 vCPU-minutes."]}}